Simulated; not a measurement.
{"formula": "Tl2AgCo3F12", "space_group": "R-3m", "property": "relaxed structure and formation energy", "method": {"name": "r²SCAN+U (U = 2.3 eV on Co)", "program": "our DFT code", "known_error": "On oxides and halides with a U in our tests, it missed measured formation enthalpies by 0.03 eV per atom and volumes by 1% on average. Its competing phases and elements may have used any of our builds. Put on one zero, their energies agreed within 0.13 meV per atom in nine of ten, but about one magnetic run in fifty ended in another state."}, "notes": ["A learned potential took the relaxation's first steps, and DFT finished it. No distortion of lower symmetry was looked for, except any that an order of spins or orbitals brings, so the crystal may be unstable against one.", "The values with spin–orbit coupling rest on a further run, with no atom moved and the spins started along c. All the others leave it out. In our tests on six compounds, our DFT code and VASP differed by 0.01 eV per atom on average in the coupling's effect on the formation energy.", "The hull is built from a list of measured and predicted phases of these elements, in the same method. Most of those were relaxed by a learned potential and then loosely by DFT, which in a few left the potential's cell as it was.", "The energies of the metals with a U, and of O₂, F₂ and Cl₂, each have a shift that is fitted to measured formation enthalpies.", "In our tests on fluorides of Cr and Co, the method favoured the metal's higher valence by about 0.2 eV per metal atom, which bears on the energy above the hull.", "A label such as F1 counts that element's sites, in the structure's order.", "The formation energy is relative to hcp Tl, fcc Ag, Co's fitted energy and F₂'s fitted energy.", "Our list of phases has no other structure of this formula, so none was compared.", "In our tests on five chlorides and bromides, the gap in r²SCAN with a U was up to 1.5 eV too narrow. We have tested no fluoride, whose gap may be several eV too narrow.", "With spin–orbit coupling a gap in r²SCAN+U is usually too narrow, so it needn't be nearer the real one than the gap without.", "r²SCAN+U can choose the wrong magnetic order, or give one to a crystal that really has none."], "caution": "Some of these results are doubtful; see the notes after them.", "values": {"formation_energy_eV_per_atom": -2.049, "energy_above_hull_meV_per_atom": 61, "band_gap_eV": 1.16, "gap_is_direct": true, "least_direct_gap_eV": 1.16, "density_g_per_cm3": 5.76, "volume_Å3_per_atom": 14.77, "magnetic_order": "ferrimagnetic", "kind_of_order_is_decided_in_this_method": false, "net_moment_μB_per_formula_unit": 4.0, "formation_energy_with_spin_orbit_eV_per_atom": -2.025, "band_gap_with_spin_orbit_eV": 1.06, "dimensions_of_bonding": 3, "is_polar": false, "nearest_neighbours_Å": {"Co–F": 1.84, "Ag–F": 2.51, "Tl–F": 2.69}, "neighbours": {"Tl": "6 F (3 at 2.69 and 3 at 3.16 Å) [3 more F at 3.36 Å]", "Ag": "6 F at 2.51 Å", "Co": "6 F (2 at 1.84 and 4 at 1.96 Å) [CoF₆ octahedron, angles 86 to 94°]", "F1": "2 Co at 1.96 Å (144° apart) and 1 Tl at 3.16 Å", "F2": "1 Co at 1.84 Å, 1 Ag at 2.51 Å and 1 Tl at 2.69 Å"}, "shortest_distances_of_other_pairs_Å": {"Ag–Co": 3.51, "Co–Co": 3.72, "Tl–Tl": 3.78}, "lowest_mixture_of_other_formulas": [{"formula": "CoF2", "space_group": "P4_2/mnm", "share_of_atoms": 0.5, "formation_energy_eV_per_atom": -2.363, "structure_is_from": "the Materials Project"}, {"formula": "TlAg2F5", "space_group": "Pnma", "share_of_atoms": 0.222, "formation_energy_eV_per_atom": -1.63, "structure_is_from": "Alexandria"}, {"formula": "Tl2F5", "space_group": "P6_3mc", "share_of_atoms": 0.194, "formation_energy_eV_per_atom": -2.04, "structure_is_by_analogy": true}, {"formula": "TlF2", "space_group": "C2/c", "share_of_atoms": 0.083, "formation_energy_eV_per_atom": -2.032, "structure_is_from": "OQMD"}], "energy_above_that_mixture_meV_per_atom": 61}, "structure": {"cell": {"a": 7.444, "c": 16.618}, "sites": [["Tl", "6c", 0, 0, 0.3863], ["Ag", "3a", 0, 0, 0], ["Co", "9d", 0.5, 0, 0.5], ["F", "18h", 0.1279, 0.8721, 0.1561], ["F", "18h", 0.1531, 0.8469, 0.7233]], "relaxed_in": "r²SCAN+U (U = 2.3 eV on Co)", "before_relaxation": {"source": "a calculated one from the Alexandria database", "space_group": "R-3m", "cell": {"a": 7.518, "c": 17.216}, "sites": [["Tl", "6c", 0, 0, 0.3829], ["Ag", "3a", 0, 0, 0], ["Co", "9d", 0.5, 0, 0.5], ["F", "18h", 0.13, 0.87, 0.1597], ["F", "18h", 0.1579, 0.8421, 0.7257]]}}, "notes_on_the_results": {"notes": ["Through its 6 F, Tl shares corners with 3 Ag and 9 Co. Through its 6 F, Ag shares corners with 6 Tl and 6 Co. Through its 6 F, Co shares corners with 6 Tl, 2 Ag and 4 Co (Co–F–Co 144°).", "The magnetic order is undecided, since the lowest states are too close to rank with confidence.", "The gap depends on the order: in r²SCAN+U and on the same k-points, another state, with opposed spins and no net moment, has a gap that is 0.11 eV wider.", "In its magnetic order, a distortion shifts atoms by up to 0.03 Å, which is averaged out in the structure that is given.", "Occupations of the d shells' natural orbitals, out of 1 for each spin, with U = 2.3 eV on Co: Co, majority 1.00 × 3, 0.99 × 2 and minority 1.00, 0.31, 0.17, 0.14, 0.13.", "The electrons with a U may settle in several states, and this is the lowest that a search found in this cell.", "The band gap is direct, at the zone-boundary point k = (0, 0, 1.5). Both edges of the gap belong to the minority spin. The conduction bands are as low at the zone-boundary point k = (0, 0.5, 1), to within 0.01 eV. Here k is in the reciprocal axes of the conventional cell."]}, "run_times": {"relaxation_and_ground_state": ["The learned potential PET-OMat, first guess at the structure, which DFT may not use (18 atoms): 8 s on 4 vCPUs (Intel Xeon).", "Our DFT code, r²SCAN+U single point, 12 runs: from 9 s (18 atoms, 3×3×3 k-mesh, light settings) to 42 s (18 atoms, 36 k-points, spin-polarised) on 4 vCPUs (Intel Xeon), summing to 5.3 min.", "Our DFT code, r²SCAN+U single point, 4 runs (36 atoms, 16 k-points, spin-polarised, light settings): 20 to 25 s each on 16 vCPUs (Intel Xeon), summing to 91 s.", "Our DFT code, r²SCAN+U search for the lowest filling of the orbitals, 4 runs (18 atoms, spin-polarised, light settings): from 38 s (2×2×2 k-mesh) to 13 min (16 k-points) on 4 vCPUs (Intel Xeon), summing to 17 min.", "Our DFT code, r²SCAN+U relaxation, 8 runs (spin-polarised): from 16 s (18 atoms, 50 k-points, 7 steps) to 2.2 min (36 atoms, 108 k-points, 2 steps) on 16 vCPUs (Intel Xeon), summing to 6.6 min.", "Our DFT code, r²SCAN+U single point with band energies, 2 runs (18 atoms, 6×6×6 k-mesh, spin-polarised): 33 s (bands at 79 k-points) and 47 s (bands at 21 k-points) on 16 vCPUs (Intel Xeon).", "Our DFT code, r²SCAN+U single point with band energies (18 atoms, 24 k-points, bands at 14 k-points, spin-polarised): 42 s on 4 vCPUs (Intel Xeon).", "Our DFT code, r²SCAN+U+SOC single point with band energies, 2 runs (18 atoms, 24 k-points): 35 s (bands at 14 k-points) and 50 s (with a search for the band edges over many further k-points) on 16 vCPUs (Intel Xeon).", "Together these used 4.5 vCPU-hours."]}}